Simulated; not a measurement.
{"formula": "MgB12", "space_group": "Fm-3m", "property": "elastic stiffness", "method": {"name": "r²SCAN, from the stresses under strains of about 1% with the atoms relaxed, at 0 K", "program": "dft", "known_error": "In our tests of r²SCAN on semiconductors and insulators without moments, the bulk modulus was typically 6% from the measured one (167 crystals), and the shear modulus 4%, mostly too high (57)."}, "notes": ["The constants are the independent ones, in Voigt's notation.", "The first three moduli are a polycrystal's, as Hill's means of Reuss's and Voigt's bounds, and they give the sound speeds and the Debye temperature. The hydrostatic bulk modulus is a single crystal's, in the limit of zero pressure. The minimum conductivity is Cahill's estimate of what vibrations alone would carry in the same solid fully disordered, at high temperature, and isn't the crystal's.", "An elastically stable crystal can still have unstable vibrations."], "structure": {"cell": {"a": 7.421}, "sites": [["Mg", "4a", 0, 0, 0], ["B", "48i", 0.5, 0.1687, 0.1687]], "relaxed_in": "r²SCAN", "starting_structure": "a calculated one from the Open Quantum Materials Database"}, "values": {"bulk_modulus_GPa": 209, "shear_modulus_GPa": 178, "young_modulus_GPa": 416, "poisson_ratio": 0.17, "elastically_stable": true, "elastic_constants_GPa": {"C11": 358, "C12": 134, "C44": 243}, "density_g_per_cm3": 2.5, "hydrostatic_bulk_modulus_GPa": 209, "bulk_modulus_bounds_GPa": [209, 209], "shear_modulus_bounds_GPa": [165, 190], "universal_anisotropy_index": 0.76, "bulk_over_shear_modulus": 1.17, "young_moduli_along_x_y_z_GPa": [285, 285, 285], "linear_compressibilities_along_x_y_z_per_TPa": [1.6, 1.6, 1.6], "longitudinal_sound_speed_km_per_s": 13.4, "transverse_sound_speed_km_per_s": 8.43, "mean_sound_speed_km_per_s": 9.28, "debye_temperature_K": 1389, "minimum_lattice_thermal_conductivity_W_per_m_K": 4.3}, "measured": ["Measured on MgB12 (phase not stated): density 2.44 g/cm³ (pycnometry)."], "ground_state": {"method": "r²SCAN", "program": "dft", "energy_above_hull_meV_per_atom": 90, "magnetic_order": "none"}, "notes_on_the_results": {"notes": ["The remaining notes are on the crystal's structure and ground state.", "At its size, the gap in r²SCAN is typically 20 to 40% too narrow, by our tests, and can be under half the real one."]}, "run_times": {"this_property": ["r²SCAN relaxation in a fixed cell for the elastic constants, 2 runs (13 atoms, 8×8×8 k-mesh, 3 steps): 7 s each on 16 vCPUs (AMD EPYC)."]}}